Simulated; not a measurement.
{"formula": "Ba2LaGaTe5", "space_group": "P-1", "property": "refractive index and optical absorption", "method": {"name": "r²SCAN+rVV10 by independent particles, moved to HSE06's gap, without excitons, local fields, phonons or spin–orbit coupling", "program": "dft", "known_error": "In our tests on 54 crystals with direct gaps over 1.2 eV, it missed the refractive index measured below the gap by 3% on average, while Abbe numbers were about a quarter too high, and absorption near the edge was often only half the measured."}, "notes": ["If p, d or f levels of Te form a band edge, spin–orbit coupling mixes them, which can brighten a weak or forbidden transition, though not one that parity forbids, and can shrink the spread between polarisations. r²SCAN+rVV10 misplaces the f levels of La, so the transitions from or to them are unreliable.", "The onsets share the error of HSE06's gap. In our tests on 150 semiconductors to which it gave 1 to 4 eV, HSE06 missed the measured gap by 0.3 eV on average, and was up to about 1 eV too narrow in ionic ones.", "Coordinates of k are in the reciprocal axes of the conventional cell.", "The remaining notes are on the crystal's structure and ground state.", "The gap in r²SCAN+rVV10 is typically 20 to 30% too narrow, by our tests.", "With spin–orbit coupling a gap in r²SCAN+rVV10 is usually too narrow, so it needn't be nearer the real one than the gap without."], "caution": "Some of these results are doubtful; see the notes after them.", "values": {"refractive_index_at_long_wavelengths": 2.68, "electronic_permittivity": 7.2, "refractive_index_at_589_nm": 3.07, "refractive_index_at_589_nm_by_polarisation": {"at 16° from a": 3.01, "at 13° from b": 3.07, "at 38° from c": 3.11}, "birefringence_at_long_wavelengths": 0.049, "birefringence_at_589_nm": 0.099, "abbe_number": null, "onset_of_direct_absorption_at_1_per_μm_eV": 2.3, "onset_above_band_gap_eV": 0.65, "onset_of_direct_absorption_at_10_per_μm_eV": 2.75, "direct_absorption_at_589_nm_per_μm": 0.28, "efficiency_of_an_ideal_solar_cell_0.5_μm_thick_by_direct_absorption_percent": 12.8}, "structure": {"cell": {"a": 7.819, "b": 9.423, "c": 10.204, "alpha": 103.68, "beta": 102.74, "gamma": 107.65}, "sites": [["Ba", "2i", 0.1405, 0.4815, 0.2995], ["Ba", "2i", 0.1528, 0.9893, 0.2916], ["La", "2i", 0.4986, 0.236, 0.9965], ["Ga", "2i", 0.3053, 0.372, 0.6877], ["Te", "2i", 0.0169, 0.7623, 0.509], ["Te", "2i", 0.1848, 0.9034, 0.9384], ["Te", "2i", 0.1922, 0.4036, 0.9231], ["Te", "2i", 0.4816, 0.6521, 0.676], ["Te", "2i", 0.486, 0.1771, 0.6695]], "relaxed_in": "r²SCAN+rVV10", "starting_structure": "a guess, made by putting other elements into a known structure and scaling its cell"}, "ground_state": {"method": "r²SCAN+rVV10", "program": "dft", "energy_above_hull_meV_per_atom": 9, "magnetic_order": "none"}, "notes_on_the_results": {"notes": ["Every transition is moved up by 0.32 eV, which makes the least direct gap 2.08 eV, as in HSE06. The band gap in HSE06 is 1.65 eV, and without phonons nothing is absorbed between the two.", "The transition across r²SCAN+rVV10's least direct gap, at a point near k = (−0.48, 0.02, 0.42), is weak: its Kane energy 2|p|²/m is 0.03 eV, as a mean over polarisations. The first transition at that point whose mean Kane energy is 1 eV or more lies 0.64 eV higher.", "Some polarisation reaches 1 per μm at 2.11 eV, and at 2.39 eV all of them do, a spread of 0.28 eV. The first polarisation lies at 20° from c and the last at 22° from b, 77° apart.", "Up to 9 eV, the mean ε₂, smoothed by 0.1 eV, has peaks of 9.0 at 3.8 eV and 12 at 5.0 eV.", "Light of 589 nm lies above the direct gap, so the index there is the real part of a complex one, which we haven't tested and which can change fast with the wavelength. The mean index rises by 0.4084 from 656 to 486 nm, for an Abbe number of 5.1, which doesn't count, since the crystal absorbs at or near those wavelengths.", "Sunlight (AM1.5G) offers 24.1 mA/cm² above the band gap of 1.65 eV, of which a film 500 nm thick on a mirror, with no reflection at its front, absorbs 10.5 by direct transitions. With only the radiative loss of a perfect absorber with that gap, a film's efficiency would be 12.8%. With so indirect a gap a real film also absorbs with a phonon's help, as silicon does, and could be far more efficient.", "Spin–orbit coupling, which is left out, narrows the least direct gap by 0.15 eV, and may move the onsets by as much. The absorption at 589 nm could then be much stronger."]}, "run_times": {"this_property": ["HSE06 single point with band energies (18 atoms, 18 k-points, bands at 7 k-points): 41 s on 32 vCPUs (Intel Xeon).", "r²SCAN+rVV10 single point with independent-particle optics (18 atoms, 36 k-points, 280 bands, k·p interpolation between the k-points): 62 s on 16 vCPUs (Intel Xeon).", "r²SCAN+rVV10 single point with independent-particle optics (18 atoms, 36 k-points, 1 k-point for the optics, 82 empty bands): 37 s on 16 vCPUs (Intel Xeon).", "Together these used 48 vCPU-minutes."]}}